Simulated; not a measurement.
{"formula": "Pa3UN7", "space_group": "Cmcm", "property": "electric field gradients and quadrupole couplings", "method": {"name": "r²SCAN", "program": "dft", "known_error": "In our tests on 74 crystals, 83 quadrupole couplings of various elements lay typically 10% from the measured ones, and within 25% four times in five, though small ones can be far off."}, "notes": ["The gradients are for atoms at rest. Vzz is the tensor's principal value of largest size. A coupling is the size of eQVzz/h, for the isotope's tabulated quadrupole moment Q (Stone, IAEA, INDC(NDS)-0833, 2021). A site's number counts its element's sites in the structure's order. The gradients are calculated with harder PAW data than usual, which can change the gradients at elements other than Pa by about a tenth.", "Spin–orbit coupling is left out, which can move the gradients at and beside Pa and U. In our tests it moved some heavy elements' by next to nothing, and Bi's in Bi₂Se₃ by over half.", "The remaining notes are on the crystal's structure and ground state.", "Few compounds of Pa have been made, so a missing competing phase is likelier than usual.", "In our tests against measurement, r²SCAN bound U₂N₃ too strongly, by 0.12 to 0.15 eV per atom, though it had UN's formation energy right.", "The gap in r²SCAN is typically 20 to 30% too narrow, by our tests.", "With spin–orbit coupling a gap in r²SCAN is usually too narrow, so it needn't be nearer the real one than the gap without."], "caution": "Some of these results are doubtful; see the notes after them.", "structure": {"cell": {"a": 7.607, "b": 10.792, "c": 7.588}, "sites": [["Pa", "4a", 0, 0, 0], ["Pa", "8g", 0.2341, 0.261, 0.25], ["U", "4b", 0, 0.5, 0], ["N", "4c", 0, 0.1341, 0.25], ["N", "4c", 0, 0.4037, 0.25], ["N", "4c", 0, 0.871, 0.25], ["N", "16h", 0.2199, 0.3755, 0.5242]], "relaxed_in": "r²SCAN", "starting_structure": "a calculated one from the Alexandria database"}, "values": {"sites": {"Pa1": {"Vzz_1e21_V_per_m2": -18.0, "asymmetry": 0.97}, "Pa2": {"Vzz_1e21_V_per_m2": 30.6, "asymmetry": 0.17, "Vzz_axis": "at 66° to its shortest bond (to N)"}, "U": {"Vzz_1e21_V_per_m2": 83.8, "asymmetry": 0.14}, "N1": {"Vzz_1e21_V_per_m2": -1.51, "asymmetry": 0.39, "isotope": "14N", "quadrupole_coupling_size_MHz": 0.745, "highest_NQR_line_MHz": 0.631}, "N2": {"Vzz_1e21_V_per_m2": 1.05, "asymmetry": 0.61, "isotope": "14N", "quadrupole_coupling_size_MHz": 0.519, "highest_NQR_line_MHz": 0.469}, "N3": {"Vzz_1e21_V_per_m2": 0.44, "asymmetry": 0.77, "isotope": "14N", "quadrupole_coupling_size_MHz": 0.216, "highest_NQR_line_MHz": 0.204}, "N4": {"Vzz_1e21_V_per_m2": -1.38, "asymmetry": 0.76, "isotope": "14N", "quadrupole_coupling_size_MHz": 0.682, "highest_NQR_line_MHz": 0.641}}}, "ground_state": {"method": "r²SCAN", "program": "dft", "energy_above_hull_meV_per_atom": 13, "magnetic_order": "none"}, "notes_on_the_results": {"notes": ["Where the asymmetry is near 1, Vzz's sign and axis say little."]}, "run_times": {"this_property": ["r²SCAN single point with electric field gradients (22 atoms, 128 k-points, 800 eV cutoff): 94 s on 16 vCPUs (Intel Xeon)."]}}